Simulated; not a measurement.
{"material": "amorphous SiO₂/largely crystalline HfO₂ with an oxide layer of 75% Ga and 25% Ge", "family": "dipole layers between amorphous silica and largely crystalline hafnia", "design": {"dopant": "Ge", "codopant": "Ga", "share": 75}, "added_cations_1e14_per_cm2": {"Ga": 5.44, "Ge": 1.81}, "method": "Learned potentials made this structure. NEP89 quenched the two films, and PET-MAD relaxed them, and then, with every mass set to 25 u, melted the middle of the stack at 5000 K, held it at 3200 K for 4.5 ps, cooled it to 1400 K in 9 ps and then to 100 K, and relaxed it. r²SCAN at 500 eV (PAW, Γ point, dipole correction) then relaxed it for up to 12 steps, towards 0.12 eV/Å. Atoms tagged 0 stayed where the potentials put them, and those tagged 2 moved as one body. The undoped stacks' and crystalline oxides' values were calculated beforehand in the DFT code, with the same PAW files. A threshold shift is the vacuum step of a blank, which is the same stack with a layer of HfO₂, less this stack's.", "check_against_measurements": "This method missed its check: for six elements, differences between mean shifts were 0.32 V off, where 0.25 was allowed and predicting no change gives 0.44. That supports a large change's direction, and not its size. The other quantities are unchecked. No measured shift was compared for Ga. No measured shift was compared for Ge.", "limits": "There is no silicon channel, gate metal or fixed charge, and the layer was put at the interface by hand. The potentials have no explicit long-range electrostatics. PET-MAD's energies favour large dipoles more than r²SCAN's do, so it probably exaggerates differences between layers. The slab's free faces can set its gap. The melt's height is fixed by an assumed volume for each oxide, which the added thickness mostly repeats.", "note": "This is one small glass. Its step scatters from glass to glass by 0.6 to 1.2 V, depending on the layer, so only the mean of many is a prediction. A state's shares are as the DFT code divides it among the atoms, and another division would give other shares.", "zero_of_the_shifts": "The blank only adds HfO₂ to HfO₂, which should shift nothing, yet its vacuum step lies 0.26 ± 0.05 V from that of the stack with no layer, for an unknown cause. So the zero of these shifts is unsure by about that much, and those from the blank were mostly more negative than the measured ones.", "threshold_shift_of_all_cells_V": {"mean": 0.175, "standard_error": 0.072, "cells": 128, "mean_from_the_stack_with_no_layer": 0.44}, "r2SCAN": {"vacuum_step_hafnia_less_silica_eV": -2.364, "slab_gap_eV": 3.868, "highest_filled_state_shares": {"O": 0.95, "Si": 0.03, "Hf": 0.01, "Ga": 0.01, "Ge": 0.0}, "lowest_empty_state_shares": {"O": 0.55, "Si": 0.02, "Hf": 0.16, "Ga": 0.2, "Ge": 0.06}, "threshold_shift_V": 1.074, "largest_force_left_eV_per_angstrom": 0.08, "dopants": {"Ga": {"effective_coordination_number": 3.82, "oxygen_bond_angstrom": 1.846, "share_of_its_oxygens_on_Si": 0.33, "share_of_its_oxygens_on_Hf": 0.5}, "Ge": {"effective_coordination_number": 3.95, "oxygen_bond_angstrom": 1.759, "share_of_its_oxygens_on_Si": 0.12, "share_of_its_oxygens_on_Hf": 0.5}}, "Si_O_Si_bridges": 43, "oxygens_on_one_Si": 10, "O_O_bonds": 0}, "structure_from_the_learned_potentials": {"cell_angstrom": [10.5, 10.5, 29.0], "elements": "O Si O Si O O O Si Si Si Si O O O O O O O Si O O O O O O O O Si Si O O O Si Si Si Si O O O O O Si O Si Si O O Si O O O Si Si Si O O Si O O O O O O O O O O Si Si O O Si O O O Hf Hf O O O O Hf Hf O O Hf O O O Hf Hf O Hf O O O O O O Hf Hf Hf O Hf Hf O O O O O O O O O Hf Hf Hf O O O O Hf Hf O O O Hf O O Hf O Hf Hf O Hf O O O O Hf O O O O O Ga Ge Ga O O O O O O O O O O Ga O O Ga Ga Ga Ge", "tags": "000111001000100001110011001000101100001100001110000111111100111110111110122111221122221221111121112222111211111111122221222222111121212122122222111111111111111111111", "positions_angstrom": [[5.39, 8.342, 5.906], [2.246, 3.444, 5.99], [2.34, 6.485, 7.974], [3.409, 8.762, 10.964], [9.211, 5.227, 10.789], [8.722, 1.996, 17.694], [1.194, 2.421, 5.272], [0.856, 8.887, 6.488], [7.934, 4.424, 10.166], [4.861, 2.137, 6.604], [2.404, 6.354, 6.345], [0.125, 1.775, 7.597], [10.15, 9.658, 10.018], [1.341, 10.381, 6.051], [5.27, 7.155, 8.221], [6.27, 3.005, 6.616], [5.158, 4.375, 8.464], [3.437, 3.527, 10.255], [0.892, 0.187, 10.516], [2.449, 6.486, 13.992], [3.773, 2.955, 5.697], [7.704, 4.504, 8.5], [9.513, 0.981, 14.215], [4.252, 5.619, 11.678], [3.962, 6.274, 5.976], [1.108, 8.76, 8.086], [2.54, 7.626, 10.226], [6.443, 4.4, 7.469], [5.823, 9.786, 6.519], [7.312, 9.922, 5.93], [7.707, 0.28, 10.443], [1.628, 7.661, 5.75], [5.772, 5.457, 12.3], [7.121, 1.715, 10.914], [0.986, 2.712, 8.577], [5.941, 8.342, 9.077], [6.418, 5.698, 6.477], [5.719, 9.681, 8.148], [3.565, 8.49, 12.555], [1.698, 0.994, 13.872], [4.353, 1.982, 8.155], [0.433, 1.247, 6.094], [5.031, 0.62, 6.046], [8.786, 10.09, 6.483], [2.598, 0.161, 14.9], [4.928, 8.68, 10.349], [5.86, 10.263, 17.313], [1.553, 7.498, 8.987], [9.752, 8.802, 6.22], [9.444, 0.815, 5.631], [1.853, 4.984, 5.654], [3.022, 4.539, 11.468], [0.209, 5.225, 10.165], [3.154, 7.908, 14.011], [2.395, 10.038, 10.724], [0.181, 0.504, 11.914], [0.273, 1.398, 13.232], [5.743, 2.251, 10.238], [0.121, 3.906, 9.224], [8.699, 10.322, 8.099], [7.545, 8.381, 9.501], [6.671, 5.017, 11.012], [5.566, 4.268, 13.427], [0.241, 6.668, 9.429], [1.266, 1.574, 9.732], [2.088, 3.343, 7.588], [1.547, 5.147, 11.086], [8.563, 9.729, 9.57], [4.67, 3.054, 9.327], [8.19, 2.863, 10.518], [6.885, 1.545, 12.487], [5.295, 6.881, 6.619], [0.652, 4.097, 20.111], [7.651, 0.623, 23.724], [7.323, 9.373, 21.91], [4.523, 5.941, 19.614], [7.237, 0.726, 18.399], [0.688, 9.363, 18.133], [10.092, 0.628, 23.673], [4.794, 9.379, 21.714], [0.656, 3.185, 15.328], [4.845, 5.987, 16.329], [0.96, 4.123, 22.199], [2.4, 4.121, 23.726], [4.841, 7.627, 23.672], [8.797, 5.873, 23.299], [0.374, 7.597, 20.011], [7.651, 4.123, 23.728], [2.074, 2.373, 21.912], [9.941, 2.364, 19.632], [4.632, 9.34, 19.612], [0.154, 5.524, 14.588], [7.286, 4.282, 18.091], [6.002, 0.44, 20.016], [2.401, 0.622, 23.725], [2.293, 9.042, 14.804], [6.164, 2.512, 18.223], [8.705, 0.67, 19.877], [7.323, 2.374, 21.912], [3.545, 5.872, 23.3], [3.546, 9.371, 23.299], [6.21, 4.124, 22.201], [0.654, 6.126, 17.86], [10.023, 5.656, 19.558], [9.867, 9.502, 19.631], [2.073, 9.373, 21.911], [6.046, 4.238, 20.12], [3.533, 4.191, 19.415], [8.14, 3.815, 13.891], [9.312, 7.576, 16.181], [6.682, 1.803, 15.145], [6.626, 7.416, 16.235], [8.302, 6.369, 18.514], [0.727, 0.567, 20.068], [4.675, 2.659, 19.643], [0.96, 0.623, 22.2], [8.797, 2.373, 23.301], [10.092, 4.128, 23.67], [10.046, 2.38, 21.715], [5.79, 7.752, 19.96], [7.652, 7.623, 23.725], [0.961, 7.623, 22.197], [8.796, 9.373, 23.3], [2.401, 7.621, 23.724], [10.045, 9.382, 21.714], [10.044, 5.882, 21.714], [1.979, 7.688, 18.462], [8.225, 9.174, 18.308], [0.766, 2.24, 18.096], [2.131, 4.591, 14.507], [2.073, 5.871, 21.911], [1.977, 0.517, 18.245], [6.21, 7.623, 22.2], [3.226, 9.294, 18.159], [6.21, 0.622, 22.199], [3.528, 1.003, 19.403], [7.323, 5.872, 21.913], [10.092, 7.628, 23.67], [2.296, 0.743, 16.362], [3.546, 2.372, 23.301], [4.796, 2.378, 21.717], [4.841, 4.127, 23.672], [4.842, 0.624, 23.672], [4.794, 5.881, 21.716], [3.53, 6.593, 17.709], [5.605, 0.25, 15.585], [6.621, 3.534, 14.611], [10.086, 5.946, 16.282], [4.544, 7.619, 14.906], [2.824, 3.799, 12.884], [0.154, 2.944, 12.754], [6.848, 9.734, 14.488], [3.185, 7.573, 20.049], [6.417, 6.776, 13.016], [3.6, 4.591, 15.76], [8.711, 4.01, 19.543], [6.394, 4.46, 16.081], [9.123, 4.427, 16.854], [6.348, 7.962, 14.386], [5.807, 5.653, 18.084], [4.165, 0.355, 14.575], [9.873, 3.942, 14.028], [7.765, 0.798, 13.846], [10.128, 2.81, 16.739], [8.017, 7.683, 17.323]]}, "structure_after_r2SCAN": {"cell_angstrom": [10.5, 10.5, 29.0], "elements": "O Si O Si O O O Si Si Si Si O O O O O O O Si O O O O O O O O Si Si O O O Si Si Si Si O O O O O Si O Si Si O O Si O O O Si Si Si O O Si O O O O O O O O O O Si Si O O Si O O O Hf Hf O O O O Hf Hf O O Hf O O O Hf Hf O Hf O O O O O O Hf Hf Hf O Hf Hf O O O O O O O O O Hf Hf Hf O O O O Hf Hf O O O Hf O O Hf O Hf Hf O Hf O O O O Hf O O O O O Ga Ge Ga O O O O O O O O O O Ga O O Ga Ga Ga Ge", "tags": "000111001000100001110011001000101100001100001110000111111100111110111110122111221122221221111121112222111211111111122221222222111121212122122222111111111111111111111", "positions_angstrom": [[5.39, 8.342, 5.906], [2.246, 3.444, 5.99], [2.34, 6.485, 7.974], [3.393, 8.81, 10.939], [9.202, 5.25, 10.78], [8.475, 2.347, 17.629], [1.194, 2.421, 5.272], [0.856, 8.887, 6.488], [7.918, 4.457, 10.163], [4.861, 2.137, 6.604], [2.404, 6.354, 6.345], [0.125, 1.775, 7.597], [10.128, 9.688, 10.046], [1.341, 10.381, 6.051], [5.27, 7.155, 8.221], [6.27, 3.005, 6.616], [5.158, 4.375, 8.464], [3.436, 3.544, 10.277], [0.862, 0.226, 10.526], [2.389, 6.666, 14.005], [3.773, 2.955, 5.697], [7.704, 4.504, 8.5], [9.468, 1.135, 14.202], [4.224, 5.69, 11.638], [3.962, 6.274, 5.976], [1.108, 8.76, 8.086], [2.52, 7.657, 10.236], [6.443, 4.4, 7.469], [5.823, 9.786, 6.519], [7.312, 9.922, 5.93], [7.688, 0.315, 10.433], [1.628, 7.661, 5.75], [5.734, 5.525, 12.271], [7.102, 1.747, 10.907], [0.986, 2.712, 8.577], [5.941, 8.342, 9.077], [6.418, 5.698, 6.477], [5.719, 9.681, 8.148], [3.564, 8.593, 12.533], [1.642, 1.209, 13.83], [4.353, 1.982, 8.155], [0.433, 1.247, 6.094], [5.031, 0.62, 6.046], [8.786, 10.09, 6.483], [2.531, 0.372, 14.857], [4.912, 8.701, 10.334], [5.711, 10.47, 17.297], [1.553, 7.498, 8.987], [9.752, 8.802, 6.22], [9.444, 0.815, 5.631], [1.853, 4.984, 5.654], [3.006, 4.592, 11.455], [0.196, 5.236, 10.144], [3.095, 8.087, 13.988], [2.358, 10.067, 10.731], [0.137, 0.607, 11.905], [0.204, 1.553, 13.188], [5.724, 2.272, 10.24], [0.121, 3.906, 9.224], [8.699, 10.322, 8.099], [7.536, 8.396, 9.524], [6.664, 5.086, 11.004], [5.504, 4.318, 13.375], [0.23, 6.676, 9.407], [1.274, 1.596, 9.738], [2.088, 3.343, 7.588], [1.535, 5.186, 11.06], [8.547, 9.752, 9.575], [4.654, 3.063, 9.323], [8.167, 2.903, 10.538], [6.855, 1.6, 12.48], [5.295, 6.881, 6.619], [0.465, 4.357, 20.07], [7.43, 0.895, 23.696], [7.102, 9.645, 21.882], [4.366, 6.187, 19.57], [7.049, 1.008, 18.354], [0.533, 9.625, 18.11], [9.871, 0.9, 23.645], [4.574, 9.652, 21.686], [0.526, 3.394, 15.295], [4.711, 6.189, 16.306], [0.74, 4.395, 22.171], [2.18, 4.394, 23.697], [4.621, 7.9, 23.644], [8.576, 6.145, 23.271], [0.198, 7.866, 19.987], [7.43, 4.395, 23.7], [1.853, 2.645, 21.883], [9.756, 2.642, 19.592], [4.48, 9.609, 19.575], [0.065, 5.737, 14.524], [7.144, 4.5, 18.038], [5.825, 0.708, 19.99], [2.18, 0.894, 23.697], [2.241, 9.25, 14.743], [5.963, 2.77, 18.218], [8.529, 0.949, 19.802], [7.102, 2.646, 21.884], [3.325, 6.144, 23.272], [3.326, 9.644, 23.271], [5.99, 4.397, 22.172], [0.517, 6.405, 17.82], [9.857, 5.928, 19.505], [9.704, 9.773, 19.59], [1.852, 9.645, 21.883], [5.833, 4.504, 20.111], [3.341, 4.468, 19.37], [8.078, 4.004, 13.952], [9.216, 7.84, 16.132], [6.642, 1.936, 15.142], [6.54, 7.584, 16.209], [8.16, 6.651, 18.497], [0.544, 0.838, 20.046], [4.469, 2.933, 19.617], [0.739, 0.895, 22.172], [8.576, 2.646, 23.273], [9.871, 4.4, 23.641], [9.825, 2.652, 21.687], [5.621, 8.018, 19.94], [7.431, 7.895, 23.696], [0.74, 7.895, 22.169], [8.576, 9.645, 23.272], [2.18, 7.894, 23.695], [9.824, 9.654, 21.685], [9.824, 6.154, 21.686], [1.841, 7.944, 18.442], [8.093, 9.44, 18.244], [0.544, 2.443, 18.033], [2.043, 4.768, 14.494], [1.852, 6.144, 21.882], [1.808, 0.771, 18.195], [5.99, 7.895, 22.171], [3.066, 9.553, 18.15], [5.989, 0.895, 22.17], [3.34, 1.275, 19.368], [7.103, 6.144, 21.885], [9.871, 7.9, 23.642], [2.195, 0.941, 16.32], [3.325, 2.644, 23.273], [4.575, 2.651, 21.688], [4.62, 4.399, 23.644], [4.621, 0.897, 23.643], [4.574, 6.154, 21.687], [3.406, 6.867, 17.669], [5.529, 0.397, 15.538], [6.547, 3.663, 14.606], [9.99, 6.207, 16.206], [4.476, 7.814, 14.891], [2.776, 3.938, 12.912], [0.063, 3.09, 12.69], [6.774, 9.857, 14.48], [3.01, 7.808, 20.029], [6.341, 6.842, 13.032], [3.466, 4.773, 15.791], [8.526, 4.28, 19.533], [6.265, 4.626, 16.046], [9.022, 4.734, 16.866], [6.29, 8.076, 14.358], [5.663, 5.868, 18.049], [4.093, 0.592, 14.545], [9.812, 4.143, 13.932], [7.727, 0.896, 13.85], [9.946, 3.092, 16.69], [7.918, 7.937, 17.275]]}, "run_times": ["melt and quench of 2 cells with the learned potential PET-MAD, 64 runs (165 atoms): 2,608 to 5,691 s each on 4 vCPUs (AMD EPYC, Intel Xeon).", "r²SCAN relaxation, 128 runs (165 atoms): 103 to 816 s each on 16 vCPUs (AMD EPYC, Intel Xeon).", "HSE06 single point, 4 runs (165 atoms): 396 to 759 s each on 16 vCPUs (AMD EPYC)."]}